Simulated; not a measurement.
{"formula": "FeSc(AsO4)2", "space_group": "I-4m2", "property": "magnetocrystalline anisotropy and orbital moments", "method": {"name": "r²SCAN with spin–orbit coupling, in the projected form, by second variation", "program": "dft", "known_error": "On insulators with first-row d³ or high-spin d⁵ ions in our tests, it missed the measured anisotropy by up to 0.35 meV per magnetic atom. On eight of those in the DFT code, second variation missed by up to 0.13 meV, which was half of that crystal's measured value, and gave the wrong sign for one with a tiny anisotropy. r²SCAN has no unique form for spins that can tilt. On 60 random magnets with small cells, in the DFT code but with older PAW data and coarser k-meshes, the spin–orbit part in its multicollinear form, which we trust less, differed from the projected form's by a median of 21%, and had the other sign for 6. In the projected form, second variation came within 10% of self-consistent runs for 56 of the 58 of those that had both."}, "notes": ["The anisotropy is for 0 K, and includes the dipolar energy. We haven't tested the orbital moments against measurements.", "An element's sites are numbered as they come in the structure.", "The remaining notes are on the crystal's structure and ground state.", "In our tests on oxides, the gap in r²SCAN with a U missed measured ones by 0.5 eV on average, and was about as often too wide as too narrow.", "r²SCAN+U can choose the wrong magnetic order, or give one to a crystal that really has none."], "caution": "Some of these results are doubtful; see the notes after them.", "values": {"anisotropy_constant_MJ_per_m3": 0.0086, "anisotropy_energy_meV_per_magnetic_atom": 0.0072, "easy_axis": "[110]", "hard_axis": "[1 −1 0]", "direction_is_clear_of_the_known_error": false, "orbital_moments_μB": {"spins along [110]": {"Fe": 0.016}, "spins along c": {"Fe": 0.016}}}, "structure": {"cell": {"a": 6.626, "c": 6.107}, "sites": [["Fe", "2a", 0, 0, 0], ["Sc", "2c", 0, 0.5, 0.25], ["As", "2b", 0, 0, 0.5], ["As", "2d", 0, 0.5, 0.75], ["O", "8i", 0.1871, 0, 0.6855], ["O", "8i", 0.3095, 0, 0.0656]], "relaxed_in": "r²SCAN+U (U = 2.5 eV on Fe)", "starting_structure": "a calculated one from the Alexandria database"}, "ground_state": {"method": "r²SCAN+U", "program": "dft", "energy_above_hull_meV_per_atom": 54, "magnetic_order": "antiferromagnetic"}, "notes_on_the_results": {"notes": ["In the calculated order, spins are opposed in half of the Fe–Fe pairs at 5.59 Å and in none at 6.11 Å. The real crystal's pattern can be another.", "Spin–orbit coupling is added to the collinear state by second variation. In r²SCAN the spin moments within atomic spheres are Fe ±4.03, O1 ±0.07, O2 ±0.06 μB. This calculation leaves out the U, so its moments and gap differ from the ground state's. Without spin–orbit coupling, and on a rough k-mesh, the gap is about 2.3 eV.", "The easiest direction comes out as [110]. Spins along c cost 0.0072 meV per magnetic atom more, and along [1 −1 0], the hardest, 0.0511. The barrier between the first two is K = 0.0086 MJ/m³. K is less than semilocal functionals usually miss by in an insulator, so which direction is easier isn't settled. The order has less symmetry than the crystal, and this is for the domain whose spins are reversed by the shortest step along [1 −1 1] and kept by that along [111].", "In meV per magnetic atom, the energy along c less that along [110] is made of +0.0004 from spin–orbit coupling in second variation and +0.0068 from the dipolar fields between the atoms (without a sample's shape). Half the change in each element's spin–orbit energy is Fe +0.0319, Sc +0.0002, As +0.0054, O −0.0367. That splits what two elements cause together equally between them, and would add up to the first part if second order were exact.", "Orbital moments are means over a site's atoms, projected on orthogonalised (Löwdin) atomic orbitals, in second variation, and positive where parallel to the atom's spin.", "The elements' parts nearly cancel, so second variation may be far off a self-consistent result.", "The dipolar part is summed over the spin density of the run without spin–orbit coupling. It leaves out each atom's field on itself, taking an atom to be all the points that lie nearest to it. With touching spheres as the atoms, it would be +0.0026 meV per magnetic atom, in place of +0.0068.", "In its projected form, r²SCAN sees the spin density only along the direction that is being tested, so a tilt of the spins away from that direction has no exchange field.", "The finest k-mesh has 256 points, with a smearing of 0.05 eV. The directions are compared by their free energies at that smearing. The PAW data and the cutoff, of 594 eV, are the defaults of the DFT code."]}, "run_times": {"this_property": ["r²SCAN single point (24 atoms, 32 k-points, spin-polarised): 64 s on 4 vCPUs (Intel Xeon).", "NumPy and SciPy, dipolar sum over the spin density: 51 s on 4 vCPUs (Intel Xeon).", "r²SCAN single point with force-theorem magnetic anisotropy, continued from the converged state, 2 runs (24 atoms, 32 k-points, spin-polarised): 3.7 min and 11 min (256-point k-mesh for the non-self-consistent bands) on 4 vCPUs (Intel Xeon).", "Together these used 66 vCPU-minutes."]}}